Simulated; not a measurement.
{"material": "amorphous SiO₂/largely crystalline HfO₂ with an oxide layer of 50% Lu and 50% Mg", "family": "dipole layers between amorphous silica and largely crystalline hafnia", "design": {"dopant": "Mg", "codopant": "Lu", "share": 50}, "added_cations_1e14_per_cm2": {"Lu": 3.63, "Mg": 3.63}, "method": "Learned potentials made this structure. NEP89 quenched the two films, and PET-MAD relaxed them, and then, with every mass set to 25 u, melted the middle of the stack at 5000 K, held it at 3200 K for 4.5 ps, cooled it to 1400 K in 9 ps and then to 100 K, and relaxed it. r²SCAN at 500 eV (PAW, Γ point, dipole correction) then relaxed it for up to 12 steps, towards 0.12 eV/Å. Atoms tagged 0 stayed where the potentials put them, and those tagged 2 moved as one body. The undoped stacks' and crystalline oxides' values were calculated beforehand in the DFT code, with the same PAW files. A threshold shift is the vacuum step of a blank, which is the same stack with a layer of HfO₂, less this stack's.", "check_against_measurements": "This method missed its check: for six elements, differences between mean shifts were 0.32 V off, where 0.25 was allowed and predicting no change gives 0.44. That supports a large change's direction, and not its size. The other quantities are unchecked. No measured shift was compared for Lu.", "limits": "There is no silicon channel, gate metal or fixed charge, and the layer was put at the interface by hand. The potentials have no explicit long-range electrostatics. PET-MAD's energies favour large dipoles more than r²SCAN's do, so it probably exaggerates differences between layers. The slab's free faces can set its gap. The melt's height is fixed by an assumed volume for each oxide, which the added thickness mostly repeats.", "note": "This is one small glass. Its step scatters from glass to glass by 0.6 to 1.2 V, depending on the layer, so only the mean of many is a prediction. A state's shares are as the DFT code divides it among the atoms, and another division would give other shares.", "zero_of_the_shifts": "The blank only adds HfO₂ to HfO₂, which should shift nothing, yet its vacuum step lies 0.26 ± 0.05 V from that of the stack with no layer, for an unknown cause. So the zero of these shifts is unsure by about that much, and those from the blank were mostly more negative than the measured ones.", "threshold_shift_of_all_cells_V": {"mean": -0.289, "standard_error": 0.077, "cells": 128, "mean_from_the_stack_with_no_layer": -0.025}, "r2SCAN": {"vacuum_step_hafnia_less_silica_eV": -0.993, "slab_gap_eV": 4.486, "highest_filled_state_shares": {"O": 0.94, "Si": 0.0, "Hf": 0.05, "Mg": 0.0, "Lu": 0.01}, "lowest_empty_state_shares": {"O": 0.41, "Si": 0.0, "Hf": 0.59, "Mg": 0.0, "Lu": 0.0}, "threshold_shift_V": -0.784, "largest_force_left_eV_per_angstrom": 0.054, "dopants": {"Lu": {"effective_coordination_number": 5.06, "oxygen_bond_angstrom": 2.184, "share_of_its_oxygens_on_Si": 0.5, "share_of_its_oxygens_on_Hf": 0.5}, "Mg": {"effective_coordination_number": 4.17, "oxygen_bond_angstrom": 2.054, "share_of_its_oxygens_on_Si": 0.75, "share_of_its_oxygens_on_Hf": 0.25}}, "Si_O_Si_bridges": 42, "oxygens_on_one_Si": 12, "O_O_bonds": 0}, "structure_from_the_learned_potentials": {"cell_angstrom": [10.5, 10.5, 29.0], "elements": "O O Si O Si Si Si O O O O Si O O O O O O O Si O Si O Si O Si Si O O Si O Si O O O O O Si O O Si O Si Si O O Si O O O O Si Si O O O Si O Si O O O O O O O O Si O Si Si O O O O O Hf O O Hf Hf Hf O O Hf O O O O O Hf O O Hf Hf Hf Hf O O O O O Hf O Hf O O O Hf O O O O O O O Hf Hf Hf Hf Hf O Hf Hf O O O O O O Hf O O Hf O O O Hf O O Hf O O O O O O Mg O Mg Lu O O Lu O O Lu Mg O O Lu Mg", "tags": "101011100100100101101010100100100100001110111010000001001110011101100010112121111111211222211212121111211221211222221111112121111111211112211111111111111111111111", "positions_angstrom": [[3.69, 1.484, 10.136], [4.858, 1.587, 7.714], [5.018, 6.93, 9.611], [4.294, 5.002, 6.793], [3.514, 4.079, 13.49], [3.86, 1.516, 11.765], [5.691, 6.162, 13.743], [9.667, 4.363, 6.197], [8.791, 8.791, 8.34], [2.627, 5.217, 12.745], [9.619, 6.216, 7.86], [8.195, 3.984, 6.818], [4.124, 6.309, 10.843], [8.882, 0.385, 5.246], [7.023, 5.058, 6.462], [8.218, 2.793, 10.918], [2.601, 3.229, 5.981], [5.434, 1.577, 12.214], [4.028, 0.438, 14.735], [2.325, 1.642, 6.082], [2.224, 7.805, 12.255], [7.65, 1.052, 6.091], [0.117, 1.757, 11.677], [9.894, 7.629, 8.597], [6.673, 6.837, 12.665], [5.708, 5.776, 7.049], [1.197, 8.036, 6.321], [9.486, 6.888, 14.632], [0.794, 8.129, 7.918], [0.125, 5.529, 6.766], [6.009, 7.995, 10.344], [8.999, 10.402, 8.346], [2.305, 1.253, 7.685], [5.075, 9.02, 16.171], [0.942, 1.291, 5.339], [7.701, 0.554, 7.643], [5.988, 5.991, 8.637], [3.509, 1.893, 8.592], [5.564, 9.266, 12.66], [8.111, 8.758, 11.874], [3.241, 6.582, 12.193], [0.524, 9.231, 5.468], [6.562, 8.268, 11.856], [9.182, 1.41, 11.189], [0.084, 4.447, 14.36], [8.339, 3.732, 8.414], [9.493, 5.458, 13.823], [3.242, 3.494, 8.601], [4.696, 9.592, 7.158], [5.389, 7.23, 6.388], [7.774, 2.646, 6.039], [4.857, 0.524, 6.456], [4.173, 8.086, 7.065], [8.112, 5.439, 10.604], [3.883, 7.493, 8.559], [3.593, 0.827, 5.473], [8.686, 4.042, 9.939], [9.878, 9.654, 18.14], [9.69, 5.929, 10.884], [1.544, 5.079, 7.426], [6.196, 0.616, 5.558], [10.338, 9.62, 13.257], [3.254, 2.833, 12.526], [10.087, 7.307, 10.158], [0.556, 6.672, 5.7], [9.107, 0.493, 9.845], [10.244, 4.526, 10.191], [10.387, 0.167, 5.826], [2.803, 8.039, 6.205], [2.924, 4.26, 7.196], [8.748, 9.743, 13.04], [10.269, 0.291, 7.436], [5.063, 2.671, 20.225], [8.445, 0.919, 20.909], [6.079, 4.39, 21.931], [7.549, 2.736, 19.293], [1.804, 6.136, 22.907], [5.013, 6.118, 20.5], [4.372, 2.38, 16.844], [3.464, 4.36, 17.069], [6.07, 6.48, 17.667], [5.831, 2.247, 18.204], [4.154, 6.296, 16.812], [8.442, 7.823, 20.923], [9.489, 0.888, 22.685], [9.864, 6.196, 18.346], [6.85, 2.355, 14.492], [6.077, 0.89, 21.938], [8.275, 2.638, 23.032], [3.133, 7.888, 22.869], [6.967, 6.142, 21.312], [6.396, 6.28, 15.223], [5.118, 0.487, 18.752], [1.804, 9.634, 22.911], [4.08, 7.852, 21.068], [6.967, 2.639, 21.313], [1.35, 2.491, 19.321], [8.273, 6.132, 23.028], [5.265, 7.997, 18.65], [1.602, 5.284, 17.141], [7.252, 0.942, 17.383], [7.554, 7.904, 17.21], [9.491, 4.388, 22.672], [2.52, 7.814, 18.51], [9.013, 4.386, 18.862], [3.129, 0.886, 22.858], [0.052, 2.63, 21.969], [0.41, 7.944, 19.739], [6.967, 9.64, 21.316], [8.48, 4.428, 20.932], [2.518, 6.187, 20.979], [8.272, 9.634, 23.038], [0.051, 6.136, 21.972], [0.051, 9.634, 21.981], [6.076, 7.89, 21.939], [0.764, 4.383, 23.745], [4.016, 4.42, 20.994], [3.99, 0.85, 20.884], [6.162, 9.62, 17.78], [1.362, 6.112, 19.046], [9.028, 7.935, 18.94], [4.298, 6.986, 13.469], [9.489, 7.888, 22.681], [3.291, 8.173, 16.655], [3.131, 4.39, 22.857], [0.31, 0.803, 19.759], [2.711, 0.916, 19.34], [2.49, 9.47, 20.963], [8.316, 0.737, 12.438], [7.567, 9.601, 19.342], [2.79, 1.184, 16.13], [4.954, 9.608, 20.77], [0.764, 0.888, 23.754], [8.929, 0.862, 18.875], [3.177, 3.922, 15.037], [1.213, 1.635, 15.035], [9.94, 2.534, 18.194], [1.803, 2.635, 22.906], [0.763, 7.882, 23.753], [8.75, 4.265, 16.801], [1.429, 9.658, 19.086], [0.447, 4.34, 19.667], [2.316, 10.017, 17.178], [2.566, 2.743, 21.057], [3.168, 4.48, 19.098], [8.062, 4.678, 13.633], [1.968, 2.705, 17.393], [7.916, 7.786, 15.277], [5.809, 4.37, 17.422], [1.04, 0.972, 13.143], [7.134, 4.079, 15.547], [2.848, 0.348, 12.308], [10.099, 6.124, 12.41], [6.083, 0.503, 14.068], [7.826, 9.547, 14.377], [5.198, 4.588, 13.433], [0.35, 3.579, 16.177], [6.906, 3.086, 12.662], [7.4, 6.029, 19.199], [2.245, 8.268, 14.983], [3.519, 9.202, 13.458], [0.655, 7.828, 13.708]]}, "structure_after_r2SCAN": {"cell_angstrom": [10.5, 10.5, 29.0], "elements": "O O Si O Si Si Si O O O O Si O O O O O O O Si O Si O Si O Si Si O O Si O Si O O O O O Si O O Si O Si Si O O Si O O O O Si Si O O O Si O Si O O O O O O O O Si O Si Si O O O O O Hf O O Hf Hf Hf O O Hf O O O O O Hf O O Hf Hf Hf Hf O O O O O Hf O Hf O O O Hf O O O O O O O Hf Hf Hf Hf Hf O Hf Hf O O O O O O Hf O O Hf O O O Hf O O Hf O O O O O O Mg O Mg Lu O O Lu O O Lu Mg O O Lu Mg", "tags": "101011100100100101101010100100100100001110111010000001001110011101100010112121111111211222211212121111211221211222221111112121111111211112211111111111111111111111", "positions_angstrom": [[3.709, 1.376, 10.086], [4.858, 1.587, 7.714], [4.998, 6.886, 9.589], [4.294, 5.002, 6.793], [3.519, 3.842, 13.338], [3.89, 1.258, 11.703], [5.694, 5.902, 13.592], [9.667, 4.363, 6.197], [8.791, 8.791, 8.34], [2.63, 4.952, 12.559], [9.619, 6.216, 7.86], [8.195, 3.984, 6.818], [4.137, 6.128, 10.742], [8.882, 0.385, 5.246], [7.023, 5.058, 6.462], [8.279, 2.712, 10.897], [2.601, 3.229, 5.981], [5.453, 1.307, 12.164], [4.006, 0.147, 14.648], [2.325, 1.642, 6.082], [2.22, 7.574, 12.134], [7.65, 1.052, 6.091], [0.188, 1.663, 11.648], [9.894, 7.629, 8.597], [6.696, 6.651, 12.578], [5.708, 5.776, 7.049], [1.197, 8.036, 6.321], [9.486, 6.606, 14.585], [0.794, 8.129, 7.918], [0.125, 5.529, 6.766], [5.958, 7.952, 10.338], [8.999, 10.402, 8.346], [2.305, 1.253, 7.685], [5.027, 8.636, 15.988], [0.942, 1.291, 5.339], [7.701, 0.554, 7.643], [5.988, 5.991, 8.637], [3.509, 1.893, 8.592], [5.593, 9.052, 12.699], [8.112, 8.628, 11.798], [3.221, 6.348, 12.073], [0.524, 9.231, 5.468], [6.577, 8.111, 11.829], [9.244, 1.336, 11.186], [0.121, 4.175, 14.189], [8.339, 3.732, 8.414], [9.527, 5.215, 13.72], [3.242, 3.494, 8.601], [4.696, 9.592, 7.158], [5.389, 7.23, 6.388], [7.774, 2.646, 6.039], [4.857, 0.524, 6.456], [4.173, 8.086, 7.065], [8.167, 5.384, 10.581], [3.883, 7.493, 8.559], [3.593, 0.827, 5.473], [8.73, 3.981, 9.934], [9.874, 9.229, 17.93], [9.748, 5.866, 10.83], [1.544, 5.079, 7.426], [6.196, 0.616, 5.558], [10.37, 9.409, 13.137], [3.244, 2.548, 12.458], [10.118, 7.271, 10.148], [0.556, 6.672, 5.7], [9.144, 0.448, 9.84], [10.293, 4.461, 10.133], [10.387, 0.167, 5.826], [2.803, 8.039, 6.205], [2.924, 4.26, 7.196], [8.784, 9.587, 12.962], [10.269, 0.291, 7.436], [5.062, 2.26, 20.001], [8.434, 0.494, 20.693], [6.067, 3.957, 21.712], [7.557, 2.293, 19.072], [1.792, 5.703, 22.688], [5.016, 5.683, 20.248], [4.348, 2.003, 16.675], [3.482, 3.983, 16.905], [6.046, 6.107, 17.519], [5.838, 1.845, 17.988], [4.156, 5.915, 16.671], [8.423, 7.4, 20.708], [9.477, 0.455, 22.466], [9.859, 5.768, 18.164], [6.845, 2.13, 14.384], [6.066, 0.457, 21.719], [8.263, 2.204, 22.813], [3.122, 7.455, 22.65], [6.955, 5.709, 21.093], [6.373, 5.984, 15.079], [5.123, 0.094, 18.57], [1.792, 9.201, 22.692], [4.067, 7.426, 20.822], [6.956, 2.206, 21.094], [1.342, 2.07, 19.14], [8.261, 5.699, 22.809], [5.241, 7.622, 18.49], [1.608, 4.919, 16.968], [7.203, 0.515, 17.115], [7.521, 7.528, 17.036], [9.479, 3.955, 22.454], [2.54, 7.399, 18.391], [9.034, 3.958, 18.672], [3.118, 0.453, 22.64], [0.041, 2.197, 21.75], [0.383, 7.521, 19.554], [6.956, 9.207, 21.097], [8.458, 3.989, 20.716], [2.515, 5.753, 20.778], [8.261, 9.201, 22.819], [0.04, 5.702, 21.753], [0.04, 9.201, 21.762], [6.065, 7.457, 21.72], [0.752, 3.95, 23.526], [4.014, 3.993, 20.79], [3.98, 0.419, 20.656], [6.153, 9.227, 17.584], [1.352, 5.692, 18.866], [9.019, 7.507, 18.732], [4.292, 6.719, 13.347], [9.478, 7.455, 22.462], [3.262, 7.76, 16.51], [3.12, 3.957, 22.638], [0.292, 0.373, 19.578], [2.7, 0.504, 19.097], [2.481, 9.062, 20.75], [8.386, 0.609, 12.406], [7.568, 9.2, 19.131], [2.753, 0.792, 16.054], [4.943, 9.182, 20.573], [0.752, 0.455, 23.535], [8.941, 0.435, 18.666], [3.197, 3.7, 14.881], [1.238, 1.308, 14.906], [9.95, 2.108, 18.009], [1.791, 2.202, 22.686], [0.751, 7.449, 23.534], [8.799, 3.855, 16.61], [1.398, 9.226, 18.902], [0.441, 3.915, 19.493], [2.266, 9.575, 17.012], [2.569, 2.303, 20.849], [3.151, 4.075, 18.917], [8.095, 4.454, 13.488], [1.964, 2.353, 17.226], [7.892, 7.517, 15.11], [5.815, 3.985, 17.243], [1.106, 0.714, 13.006], [7.163, 3.84, 15.396], [2.897, 0.054, 12.18], [10.163, 5.992, 12.362], [6.085, 0.255, 14.085], [7.88, 9.342, 14.302], [5.203, 4.341, 13.221], [0.372, 3.214, 15.971], [6.883, 2.826, 12.55], [7.413, 5.624, 18.995], [2.227, 7.904, 14.845], [3.533, 8.922, 13.393], [0.64, 7.58, 13.585]]}, "run_times": ["melt and quench of 2 cells with the learned potential PET-MAD, 64 runs (162 atoms): 2,270 to 4,951 s each on 4 vCPUs (AMD EPYC, Intel Xeon).", "r²SCAN relaxation, 128 runs (162 atoms): 87 to 965 s each on 16 vCPUs (AMD EPYC, Intel Xeon).", "HSE06 single point, 4 runs (162 atoms): 624 to 1,263 s each on 16 vCPUs (AMD EPYC, Intel Xeon)."]}